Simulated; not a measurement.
{"fragment": "MoCl", "formula": "MoCl", "covered_by": "Si*, 8 in the cell, or 5.9 a nm²", "face": "Mo₃Si(110)", "about": "Part of a network of reactions for the thermal atomic layer deposition of Mo3Si on itself. The slab was cut from the crystal at rev-vdW-DF2's lattice (a = 4.891 Å), and is 6.7 Å thick, with its lowest 44% of atoms held and Si outermost. In rev-vdW-DF2 it had the lowest surface energy of 15 endings of 5 low-index faces that aren't polar, each in its smallest cell, at chemical potentials midway between those of the film's equilibria with its two neighbouring solids. In rev-vdW-DF2's tests of this slab with Cl, CO and an adatom, a finer k-mesh than the energies' moved an energy of adsorption by up to 0.008 eV (0.5%), a wider cell (where the site was the same) by 0.005 eV (0.3%), and more held layers by 0.05 eV (3.1%), where the percentages are of those energies' mean size.", "method": "Plane-wave PAW DFT in our DFT code. rev-vdW-DF2 made the structures and vibrations, from starts that learned potentials proposed, and r²SCAN+rVV10, optB88-vdW and RPBE are single points on those structures. optB88-vdW is close kin to rev-vdW-DF2, so their agreement shows little. RPBE has no dispersion, so it binds large fragments too weakly, to the slab and to each other. A star marks what is adsorbed. Energies are electronic, with no zero-point energy unless they say so. PET-MAD ran with D3 dispersion. The slab is Mo48Si24, with its lowest 32 atoms held, in a cell of 1.35 nm² by 22.5 Å, with a dipole correction. Its k-mesh is 2×2 shifted for structures and 3×3 shifted for energies, which are extrapolated from a Gaussian smearing of 0.2 eV. Each energy had a search for lower electronic states. rev-vdW-DF2's also tested for a magnet, and the other methods have spin only where it found one. In a bond or a structure the slab's atoms are marked (s) and the layer's (l), and z is from the slab's highest atom under the layer alone. Atoms count as bonded within 1.22 times the sum of their covalent radii plus 0.1 Å, and hollows of different stacking aren't told apart. Wavenumbers are with the slab held still, so by the reduced mass the stretch of a bond to one of its atoms is too low, by up to about half where that atom is much the lighter. The layer is held still too, so the stretch of a heavy atom's bond to one of its light atoms can be several times too low. The layer serves as the surface. Its atoms stay near their places in the lowest arrangement found in which all touch the slab, and none of the slab's moves by over about 1.8 Å. Each energy is taken against that layer alone. Whatever the equation names is added to the whole layer. Whether such a layer would form, or last at a process's temperature, isn't tested here.", "the_layer_alone_in_rev-vdW-DF2": {"copies_by_their_bonds": {"Si to 3 Mo and 2 Si": 8}, "contacts_of_bonding_length_between_copies": {"Si–Si": 8}}, "known_errors": ["Against 9 binding energies of H, O and small molecules on Ru, Rh and Ir, derived from measurements, the mean absolute error was 0.33 eV (29% of the mean size) in rev-vdW-DF2, 0.49 (43%) in r²SCAN+rVV10, 0.33 (29%) in optB88-vdW and 0.29 (25%) in RPBE. In rev-vdW-DF2, all of them were too strong. RPBE's error is mostly that of NH₃ and two alkanes, which it binds too weakly or not at all. In rev-vdW-DF2, 7 differences between them of over 0.2 eV (0.61 on average) were 25% off, and 100% had the right sign. So rev-vdW-DF2 missed our pass mark (0.2 eV and 25%, with differences under 50% off and 85% right in sign). Trends between faces are barely tested. No measured case had a halogen, a precursor or a large ligand, or was on Mo or a compound.", "In all 26 whole reactions that were checked against tabulated enthalpies (of metal halides, carbonyls and RuO₄), all four methods put the way from the gaseous precursor to the film too far uphill, by a mean 1.6 to 1.9 eV a molecule (47% to 57% of the mean size). Their spread doesn't show this error, and how it's shared among the steps is unknown.", "That check is of clean faces. Among spectators only two values were checked, water's binding among O on Ru and CO's barrier to burning among O on Rh (with 0.44 of a layer, against the measured 0.5), and the mean absolute error was 0.18 eV (20% of the mean size) in rev-vdW-DF2, 0.33 (37%) in r²SCAN+rVV10, 0.18 (21%) in optB88-vdW and 0.27 (30%) in RPBE. These are too few for a pass.", "A lower arrangement may exist. A fragment that is no step's reactant has seldom had such a start.", "Of 161 random states and tops on covered faces, a search twice as long from another seed found one lower by over 0.1 eV for 29 (18%), by 1.12 eV at most, and only a higher one for 25. It found one for 1 of the 2 that had none.", "In 14 random cases with no spin in the narrower cells, VASP's r²SCAN+rVV10 gave the saddles' heights over their two ends within 0.008 eV of this program's on average (1.0% of their mean size), and 0.04 eV at worst."], "search": "The learned potential PET-MAD relaxed 40 starts, and then 16 changes to the lowest. Another learned potential relaxed the lowest again, with more starts. DFT relaxed 5 of the proposed structures.", "reaction": "Mo(solid) + HCl(g) → MoCl* + 0.5 H2(g)", "its_energy_eV": {"covered": {"rev-vdW-DF2": -0.48, "r²SCAN+rVV10": -0.58, "optB88-vdW": -0.62, "RPBE": -0.3, "range": "0.32 eV, 65% of their mean size (0.14 eV without RPBE)", "signs": "agree"}, "clean": {"rev-vdW-DF2": -0.79, "r²SCAN+rVV10": -0.81, "optB88-vdW": -0.86, "RPBE": -0.65}}, "rise_from_the_clean_face_eV": {"rev-vdW-DF2": 0.31, "r²SCAN+rVV10": 0.23, "optB88-vdW": 0.23, "RPBE": 0.34, "range": "0.11 eV, 40% of their mean size (0.08 eV without RPBE)", "signs": "agree"}, "in_rev-vdW-DF2": {"bonded": "Mo to 2 Mo and 3 Si", "bonded_on_the_clean_face": "Mo to 3 Mo and 3 Si", "bonds_to_the_slab_Å": {"Mo1–Mo(s)": [2.49, 2.67], "Mo1–Si(s)": [2.51, 2.52], "Mo1–Si(l)": [2.89]}, "own_bonds_Å": {"Mo1–Cl2": 2.31}, "bader_charge_e": 0.02, "bader_charges_e": {"Mo1": 0.57, "Cl2": -0.55}, "work_function_eV": {"the_layer_alone": 4.85, "with_it": 5.15}, "wavenumbers_cm-1": "33 42 115 152 193 372", "structure_Å": "Mo1 0.00 0.00 1.40; Cl2 0.35 -0.81 3.53; Mo(s) -1.74 -0.11 -0.62; Mo(s) 1.36 0.05 -0.69; Si(s) -0.05 -2.10 0.01; Si(s) -0.40 2.05 0.01; Si(l) 2.26 1.75 0.96"}, "run_times": ["a search for a fragment's layers with the learned potential PET-MAD (104 atoms): 2,033 s on 16 vCPUs (AMD EPYC).", "anneals by molecular dynamics, and relaxations with a learned potential, and not DFT (80 atoms): 95 s on one shared H100.", "relaxations with a learned potential, and not DFT, 2 runs (80 to 82 atoms): 2 to 8 s each on one shared H100.", "rev-vdW-DF2 relaxation of a slab in our DFT code, 10 runs (80 to 82 atoms): 58 to 354 s each on 16 vCPUs (AMD EPYC, Intel Xeon).", "rev-vdW-DF2 single point on a slab in our DFT code, with a search for lower electronic states, 3 runs (80 to 82 atoms): 61 to 366 s each on 16 vCPUs (AMD EPYC, Intel Xeon).", "a search for a fragment's poses with the learned potential PET-MAD (82 atoms): 202 s on 16 vCPUs (Intel Xeon).", "r²SCAN+rVV10 single point on a slab in our DFT code, with a search for lower electronic states, 2 runs (80 to 82 atoms): 133 to 330 s each on 16 vCPUs (AMD EPYC, Intel Xeon).", "optB88-vdW single point on a slab in our DFT code, with a search for lower electronic states, 2 runs (80 to 82 atoms): 55 to 91 s each on 16 vCPUs (AMD EPYC, Intel Xeon).", "RPBE single point on a slab in our DFT code, with a search for lower electronic states, 2 runs (80 to 82 atoms): 43 to 63 s each on 16 vCPUs (AMD EPYC, Intel Xeon).", "rev-vdW-DF2 force constants of an adsorbate by finite differences in our DFT code (82 atoms): 241 s on 16 vCPUs (Intel Xeon)."]}